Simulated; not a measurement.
{"formula": "Ni2HfGa", "space_group": "Fm-3m", "property": "relaxed structure and formation energy", "method": {"name": "r²SCAN", "program": "dft", "known_error": "On alloys and other crystals with few anions or none in our tests, it missed measured formation enthalpies by 0.05 eV per atom and volumes by 1.5% on average."}, "notes": ["A learned potential took the relaxation's first steps, and DFT finished it. No distortion of lower symmetry was looked for, except any that an order of spins or orbitals brings, so the crystal may be unstable against one.", "The values with spin–orbit coupling rest on a further run, with no atom moved. All the others leave it out.", "The hull is built from a list of measured and predicted phases of these elements, in the same method. Most of those were relaxed by a learned potential and then loosely by DFT, which in a few left the potential's cell as it was.", "In our tests the cohesive energies of 22 transition metals missed by 0.4 eV per atom on average, and a compound carries its elements' errors in proportion.", "The states at the Fermi level are averaged over about 0.1 eV.", "The formation energy is relative to ferromagnetic fcc Ni, hcp Hf and α-Ga.", "A real form can lie above another if it is made at high pressure or temperature. DFT can also misrank two forms, as r²SCAN puts rutile above anatase, and hcp Co above bcc."], "values": {"formation_energy_eV_per_atom": -0.554, "energy_above_hull_meV_per_atom": 56, "cohesive_energy_eV_per_atom": 5.18, "band_gap_eV": 0.0, "states_at_fermi_level_per_eV_per_atom": 0.68, "unenhanced_sommerfeld_coefficient_mJ_per_K2_per_mol_of_atoms": 1.61, "density_g_per_cm3": 11.11, "volume_Å3_per_atom": 13.66, "magnetic_order": "none", "formation_energy_with_spin_orbit_eV_per_atom": -0.556, "band_gap_with_spin_orbit_eV": 0.0, "states_at_fermi_level_with_spin_orbit_per_eV_per_atom": 0.66, "dimensions_of_bonding": 3, "is_polar": false, "nearest_neighbours_Å": {"Ni–Ga": 2.61, "Ni–Hf": 2.61}, "neighbours": {"Ni": "4 Ga at 2.61 Å, 4 Hf at 2.61 Å and 6 Ni at 3.01 Å", "Hf": "8 Ni at 2.61 Å and 6 Ga at 3.01 Å", "Ga": "8 Ni at 2.61 Å and 6 Hf at 3.01 Å"}, "lowest_mixture_of_other_formulas": [{"formula": "Hf6Ni16Ga7", "space_group": "Fm-3m", "share_of_atoms": 0.604, "formation_energy_eV_per_atom": -0.556, "structure_is_by_analogy": true}, {"formula": "HfNiGa", "space_group": "P-62m", "share_of_atoms": 0.312, "formation_energy_eV_per_atom": -0.672, "structure_is_from": "the Materials Project"}, {"formula": "HfNi3", "space_group": "R-3m", "share_of_atoms": 0.083, "formation_energy_eV_per_atom": -0.498, "structure_is_from": "the Materials Project"}], "energy_above_that_mixture_meV_per_atom": 34}, "measured": ["Measured at an unlisted temperature: a = 6.045 Å (Materials Letters 1, 90, 1983; COD 1523077). The relaxed volume is 1.0% smaller.", "Measured: volume 13.81 Å³/atom (diffraction)."], "structure": {"cell": {"a": 6.024}, "sites": [["Ni", "8c", 0.25, 0.25, 0.25], ["Hf", "4a", 0, 0, 0], ["Ga", "4b", 0.5, 0.5, 0.5]], "relaxed_in": "r²SCAN", "before_relaxation": {"source": "a measured one from the Crystallography Open Database", "space_group": "Fm-3m", "cell": {"a": 6.045}, "sites": [["Ni", "8c", 0.25, 0.25, 0.25], ["Hf", "4a", 0, 0, 0], ["Ga", "4b", 0.5, 0.5, 0.5]]}}, "notes_on_the_results": {"notes": ["The crystal lies 56 meV per atom above another structure of this formula, one from Alexandria in space group P6_3/mmc. That structure has a formation energy of −0.610 eV per atom and 14.1 Å³ per atom, and is listed with 8 atoms in its primitive cell. On its own mesh of k-points, that structure's gap is zero in r²SCAN.", "The relaxed crystal is itself among the listed phases, one from the Materials Project, and the Materials Project or the COD lists a sample in its space group.", "No lower state came from starting with parallel or opposed spins."]}, "run_times": {"relaxation_and_ground_state": ["r²SCAN single point, 15 runs: from 2 s (4 atoms, 8×8×8 k-mesh, light settings) to 58 s (8 atoms, 256 k-points, spin-polarised, light settings) on 4 vCPUs (AMD EPYC), summing to 4.3 min.", "r²SCAN relaxation, 2 runs (4 atoms): 7 s (9×9×9 k-mesh, 4 steps) and 17 s (16×16×16 k-mesh, 3 steps) on 4 vCPUs (AMD EPYC).", "r²SCAN single point with band energies (4 atoms, 9×9×9 k-mesh, bands at 145 k-points): 6 s on 4 vCPUs (AMD EPYC).", "r²SCAN single point with density of states (4 atoms, 14×14×14 k-mesh): 7 s on 4 vCPUs (AMD EPYC).", "r²SCAN+SOC single point with density of states (4 atoms, 14×14×14 k-mesh): 14 s on 16 vCPUs (AMD EPYC).", "Together these used 24 vCPU-minutes."]}}